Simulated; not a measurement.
{"subject": "Segregation of C as an interstitial to the coincidence interface of C54 TiSi2(001) with N-terminated wurtzite AlN(000-1)", "series": ["Guests as interstitials at the coincidence interface of C54 TiSi2(001) with N-terminated wurtzite AlN(000-1), in which the guest changes", "C as an interstitial at the interfaces of TiSi2 (C54), in which the other material or the faces that meet changes"], "method": "Plane-wave PAW r²SCAN, at a cutoff of 510 eV, with no spin–orbit coupling, zero-point energy or entropy. The periodic cell has 153 sites and one guest for every 0.79 nm² of the interface, 9.5 Å from its images. Its size is fixed, and its second interface, whose atoms are held, is 15.0 Å away across the TiSi2. The learned potential PET-MAD proposed forms at the interface from 66 starts. r²SCAN relaxed 6 of those forms, mostly the likeliest to be lowest. The perfect crystal, in a cell of 96 sites, was searched likewise. The potential also started the guest on the host's sites, with that atom pushed into a hole or onto the face, and in further holes. Forms that DFT found lower from those are included. Throughout, the perfect crystal included, the guest is an added atom. It may prefer another sort of site, which isn't compared here. A guest beside a vacancy wasn't tried, and a large one may lie lower there. Nor was it tried on the sites of the AlN or inside that, where it may lie lower. Relaxations ran to 0.015 eV/Å, looser than the program's default, on 6 k-points with a Gaussian smearing of 0.25 eV. Each energy is a single point on 28 k-points, at a smearing of 0.15 eV, with a search for lower electronic states, extrapolated to no smearing. In those the program solves a few k-points and interpolates to the rest, which isn't its default, and the search's trials take a coarser mesh. The other cells' meshes are about as dense. The other methods are such single points on r²SCAN's lowest structures, scaled to their own volume of TiSi2: PBEsol (480 eV, lengths × 0.996) and RPBE (480 eV, lengths × 1.0114). Neighbours are an element's atoms up to 1.25 times as far as its nearest. A segregation energy is a form's energy less that of the guest's lowest form in the perfect crystal, so a negative one means that the interface binds it. Whether the guest would dissolve or precipitate isn't tested.", "known_errors": "In our tests on 6 cases at interfaces, twice the area moved the lowest segregation energy by 0.04 eV on average (8% of the mean size, and at most 0.11 eV), and the change in the work of separation by 0.07 eV on average (8% of the mean size, and at most 0.18 eV). Harder searches on other potentials found a form over 0.05 eV lower, in the bulk or at the interface, in none of 20 random cases, and on the faces in 4 of 20. None of those tests had a compound wire or SiO2. An added guest in a conducting compound has many forms. ", "lab_check": "Too few measurements could be compared to pass or fail our segregation energies at interfaces. Against the only one, a loosely measured enthalpy at Al's interface with Al₂O₃, r²SCAN bound the guest too weakly, by 57% of the measured size.", "clean_interface": {"method": "r²SCAN", "surface_cells_of_wire_and_partner": [4, 9], "angle_between_their_shortest_lattice_vectors_deg": 0.1, "wire_strain_percent": 0, "partner_principal_strains_percent": [2.5, 1.9], "wire_thickness_A": 15.0, "partner_thickness_A": 10.2, "wire_atoms_in_a_full_layer": 12, "wire_atoms_added_at_the_interface": -3, "wires_outer_layers": [{"atoms": 9, "spacing_from_the_partners_first_layer_A": 1.87}], "pairs_across_the_interface": {"Si-Al": {"shortest_A": 2.66, "within_2.78_A": {"pairs_per_nm2": 6.4, "mean_A": 2.73}}, "Si-N": {"shortest_A": 1.81, "within_2.18_A": {"pairs_per_nm2": 7.6, "mean_A": 1.86}}, "Ti-Al": {"shortest_A": 2.98, "within_3.37_A": {"pairs_per_nm2": 11.4, "mean_A": 3.1}}, "Ti-N": {"shortest_A": 2.06, "within_2.77_A": {"pairs_per_nm2": 3.8, "mean_A": 2.1}}}, "work_of_separation_J_m2": 3.67, "parted_face": "The faces keep the interface's own arrangement or number of atoms, so they aren't both perfect.", "work_of_adhesion_against_a_perfect_face_J_m2": 3.33, "work_of_parting_one_layer_within_the_wire_J_m2": 2.98, "found_by": "learned potentials' searches over translations and the number of the wire's formula units, with the lowest forms relaxed in r²SCAN. The orientation and termination were chosen, and the interface was kept sharp.", "antisites": "Unlike atoms of the wire have changed places beside the clean interface, so some may lie on the other element's sites. Sites here are named by their atoms in the clean cell. So a guest or vacancy in such an atom's place is really on the other sublattice, and its binding includes that antisite's removal, while the other element in its place restores the crystal's order."}, "in_the_perfect_crystal": [{"form": "interstitial", "r²SCAN": {"nearest_site_of_the_clean_cell_A": 1.63, "guest_to_neighbours_A": {"Si": [1.92, 1.92, 2.01, 2.01], "Ti": [2.51, 2.51, 2.57, 2.58]}, "guest_Voronoi_volume_A3": 8.9, "largest_move_of_the_host_A": 0.31, "guest_Bader_charge_e": -2.71}}, {"form": "interstitial", "r²SCAN": {"nearest_site_of_the_clean_cell_A": 1.44, "guest_to_neighbours_A": {"Si": [1.78, 1.78], "Ti": [1.89, 2.27, 2.27]}, "guest_Voronoi_volume_A3": 9.2, "largest_move_of_the_host_A": 0.36, "guest_Bader_charge_e": -2.47, "above_the_lowest_eV": 0.48}}], "at_the_interface": [{"form": "interstitial, 1.9 Å from the plane", "such_places_per_nm2": 1.27, "r²SCAN": {"nearest_site_of_the_clean_cell_A": 1.63, "guest_to_neighbours_A": {"Si": [1.96, 1.96, 2.0, 2.02], "Ti": [2.59, 2.83]}, "guest_Voronoi_volume_A3": 11.3, "largest_move_of_the_host_A": 0.34, "guest_Bader_charge_e": -2.55, "segregation_energy_eV": -2.36}}, {"form": "interstitial, 1.7 Å from the plane", "such_places_per_nm2": 1.27, "r²SCAN": {"nearest_site_of_the_clean_cell_A": 1.52, "guest_to_neighbours_A": {"Si": [1.86, 1.91], "Ti": [2.1, 2.12, 2.12]}, "guest_Voronoi_volume_A3": 10.3, "largest_move_of_the_host_A": 0.41, "guest_Bader_charge_e": -2.38, "segregation_energy_eV": -2.03}}, {"form": "interstitial, 2.1 Å from the plane", "such_places_per_nm2": 1.27, "r²SCAN": {"nearest_site_of_the_clean_cell_A": 1.38, "guest_to_neighbours_A": {"Si": [1.84, 1.85, 1.89], "Ti": [2.27, 2.77]}, "guest_Voronoi_volume_A3": 12.2, "largest_move_of_the_host_A": 0.5, "guest_Bader_charge_e": -2.61, "segregation_energy_eV": -1.87}}, {"form": "interstitial, 2.1 Å from the plane", "such_places_per_nm2": 1.27, "r²SCAN": {"nearest_site_of_the_clean_cell_A": 1.35, "guest_to_neighbours_A": {"Si": [1.84, 1.85, 1.89], "Ti": [2.25]}, "guest_Voronoi_volume_A3": 12.3, "largest_move_of_the_host_A": 0.5, "guest_Bader_charge_e": -2.6, "segregation_energy_eV": -1.82}}, {"form": "interstitial, 1.6 Å from the plane", "such_places_per_nm2": 1.27, "r²SCAN": {"nearest_site_of_the_clean_cell_A": 1.26, "guest_to_neighbours_A": {"Si": [1.85, 1.89, 2.01], "Ti": [2.17, 2.22]}, "guest_Voronoi_volume_A3": 10.3, "largest_move_of_the_host_A": 0.63, "guest_Bader_charge_e": -2.61, "segregation_energy_eV": -1.67}}, {"form": "interstitial, 1.6 Å from the plane", "such_places_per_nm2": 1.27, "r²SCAN": {"nearest_site_of_the_clean_cell_A": 1.21, "guest_to_neighbours_A": {"Si": [1.85, 1.89, 2.02], "Ti": [2.18, 2.2]}, "guest_Voronoi_volume_A3": 10.5, "largest_move_of_the_host_A": 0.69, "guest_Bader_charge_e": -2.6, "segregation_energy_eV": -1.46}}], "lowest_form": {"segregation_energy_eV": {"r²SCAN": -2.36, "PBEsol": -2.16, "RPBE": -2.16}, "agreement": "The methods agree on the sign. In r²SCAN, PBEsol and RPBE the interface binds the guest. They span 0.20 eV, or 8% of the largest."}, "cohesion": {"method": "The cell is parted between its two materials by 13 Å of vacuum, with a dipole correction, and relaxed. The change in the work of separation is the guest's energy on the faces less that in its lowest form at the interface (Rice and Wang's measure), so a positive one strengthens it and a negative one embrittles it. This is ideal brittle parting, with no plasticity, and it matters only as far as the guest gathers there. r²SCAN relaxed 17 of the potential's forms on the faces. The two materials stay joined at the cell's second interface.", "lab_check": "This sort missed its lab check, of the sign of a guest's effect on adhesion. With the guest in the lowest form that counted on either face, r²SCAN (in some cases r²SCAN+rVV10) had the right sign in 12 of 13 cases where it lowers a measured adhesion, and in 6 of 11 where it raises one (3 of 11 before we found values on oxides' faces unsound, and stopped counting them). With the guest kept on the wire's face those were 9 of 13 and 9 of 11. Most of the measurements are loose, and a bare face can be far more reactive than a real one.", "doubts": ["Some of these results are doubtful; see the notes after them."], "with_the_guest_on_the_face_of_the_wire": {"form": "added, 0.2 Å beyond the outermost plane of the face of TiSi2", "r²SCAN": {"guest_to_neighbours_A": {"Si": [1.83, 1.84], "Ti": [2.14, 2.22, 2.24]}, "largest_move_of_the_host_A": 0.7, "guest_Bader_charge_e": -2.54, "change_in_work_function_eV": 0.01, "segregation_energy_eV": -2.38}, "change_in_work_of_separation_eV_per_guest": {"r²SCAN": -0.02, "PBEsol": -0.13, "RPBE": -0.17}, "at_this_coverage": {"r²SCAN": {"J_m2": 0.0, "percent_of_the_clean_work": -0.1}}, "agreement": "In PBEsol and RPBE it lowers the work of this parting, which isn't the easiest. In r²SCAN the value is within 0.05 eV of zero. They span 0.15 eV, or 88% of the largest."}, "with_the_guest_on_the_face_of_the_other_material": {"form": "added, 0.3 Å beyond the outermost plane of the face of AlN", "r²SCAN": {"guest_to_neighbours_A": {"N": [1.38, 1.4, 1.42]}, "largest_move_of_the_host_A": 0.61, "guest_Bader_charge_e": 1.12, "change_in_work_function_eV": 0.58, "segregation_energy_eV": -2.95}, "change_in_work_of_separation_eV_per_guest": {"r²SCAN": -0.59, "PBEsol": -1.77, "RPBE": -1.24}, "at_this_coverage": {"r²SCAN": {"J_m2": -0.12, "percent_of_the_clean_work": -3.3}}, "agreement": "The methods agree on the sign. In r²SCAN, PBEsol and RPBE it lowers the work of separation of the interface. They span 1.18 eV, or 67% of the largest."}, "notes_on_the_results": {"doubts": ["Relaxed again without the guest, the host of the form on the TiSi2 ends in another form, 0.72 eV below the clean parted cell in r²SCAN. The guest's energies there count from that host. If it takes that form only once the guest has gone, they're too high by as much.", "In r²SCAN, PBEsol and RPBE, on the faces, the cell without the guest is magnetic, and the guest can change its moments.", "The clean TiSi2 parts more easily within itself, so this isn't where the joint would break, and its own atoms may also gain by staying on the other face.", "So its faces are metastable, and the value of a guest that disturbs them is unsure by up to about 1.1 eV."]}}, "structure": {"about": "The lowest form at the interface, relaxed in r²SCAN, in Å, from the guest outwards. The interface is normal to z.", "cell": [[9.515, 0.0, 0.0], [4.715, 8.265, 0.0], [1.303, 1.547, 25.13]], "atoms": "C 0.00 0.00 0.00; Si -0.27 -1.57 -1.14; Si 0.07 1.60 -1.13; Si -1.58 0.56 1.07; Si 1.58 -0.59 1.11; Ti 2.32 0.14 -1.14; Ti -2.60 -0.09 -1.11; Si 0.60 -2.93 1.02; N 1.47 -0.02 2.81; Si -0.76 2.95 1.04; N -1.61 0.05 2.80; Si 1.03 0.65 -3.30; Al -0.10 -0.95 3.39; Si -1.27 -0.63 -3.28; Si 2.23 -2.69 -1.36; Si 2.25 2.87 -1.12; Si -2.48 2.68 -1.38; N -0.05 -2.76 2.76; Si -2.48 -2.83 -1.11; N -0.11 2.81 2.78; Al 1.47 1.85 3.28; Ti 1.02 -2.06 -3.37; Ti -1.25 2.06 -3.36; Ti 3.19 -2.60 0.86; Al -1.69 1.89 3.42; Ti -0.11 -4.16 -1.14; Si 3.54 2.40 0.89; Si -3.73 -2.34 0.89; Ti 4.57 -0.01 0.87; Al 3.13 -0.94 3.41; Al -3.25 -0.90 3.33; Si 3.46 -0.66 -3.32; N 3.03 2.76 2.68; Si 1.10 3.50 -3.31; N -3.21 -2.71 2.68; Si -1.34 -3.47 -3.32; Si -3.70 0.68 -3.32; Si 4.75 1.43 -1.21; N 3.15 -2.75 2.97; Al -1.66 -3.67 3.24; Ti 3.44 2.10 -3.30; Al 1.58 -3.69 3.38; Si -4.99 -1.41 -1.22; N -0.09 -0.92 5.26; Ti -3.68 -2.07 -3.29; N 4.68 0.01 2.92; Si 1.13 -0.65 -5.47; Si -1.34 0.66 -5.48; N 1.48 1.84 5.19; N -1.67 1.84 5.30; Ti 1.07 2.07 -5.43; Ti -1.28 -2.04 -5.45; Al 1.50 0.01 5.80; Al 4.65 1.83 3.35; Al -1.68 0.00 5.82; N 3.08 -0.90 5.30; N -3.24 -0.92 5.24; Al -0.08 -2.77 5.80; Ti -4.86 -4.08 -1.12; Al -0.08 2.78 5.81; Si 3.42 0.70 -5.45; N -1.67 -3.66 5.17; Si 1.07 -3.45 -5.48; Si -3.63 -0.68 -5.46; Si -1.29 3.47 -5.46; N 1.52 -3.65 5.29; Ti 6.14 2.67 0.86; Ti 3.47 -2.04 -5.45; Al -4.78 -3.62 3.37; Al 3.06 2.78 5.79; Al 3.11 -2.74 5.82; Al -3.22 -2.74 5.84; N 4.63 1.85 5.27; Si 3.48 3.47 -5.46; Si -3.69 -3.45 -5.44; N 6.23 2.74 2.98; Al 4.67 0.01 5.82; Si 5.81 3.46 -3.37; Ti -0.10 0.00 -7.61; Si -6.05 -3.45 -3.35; N 1.50 0.01 7.69; N -1.69 0.00 7.70; N -4.79 -3.66 5.27; Si -0.14 2.71 -7.55; Si 2.25 -1.38 -7.59; Si 2.30 1.40 -7.58; Si -0.05 -2.71 -7.61; Si -2.45 1.37 -7.62; Si -2.51 -1.37 -7.61; N -0.09 -2.76 7.70; N -0.10 2.79 7.70; Ti 5.83 2.06 -5.47; Al -0.09 -0.92 8.21; Al 1.49 1.85 8.22; Al -1.70 1.86 8.19; N 3.06 2.78 7.68; N 3.11 -2.74 7.75; N -3.25 -2.74 7.75; Al 3.08 -0.90 8.31; Al 6.22 2.77 5.78; Ti -2.47 -4.11 -7.58; Al -3.26 -0.90 8.33; Ti -4.87 0.02 -7.57; N 4.67 0.00 7.74; Si 4.61 2.76 -7.59; Si -4.82 -2.71 -7.54; Al -0.11 4.60 8.33; Al 4.65 1.86 8.24; Si -0.06 1.41 -9.74; Si -0.15 -1.38 -9.79; Al 3.05 4.60 8.30; Ti 2.28 0.02 -9.73; N -0.10 -0.92 10.07; Ti -2.46 0.01 -9.84; N 6.23 2.77 7.68; Si 2.22 2.76 -9.70; Si 2.31 -2.73 -9.69; N 1.48 1.85 10.07; N -1.71 1.86 10.05; Si -2.39 -2.72 -9.73; Si -2.52 2.74 -9.70; Ti -0.08 -4.13 -9.74; N 3.06 -0.90 10.28; Al 1.40 0.06 10.72; N -3.26 -0.89 10.28; Al -1.59 0.07 10.70; Si 4.70 1.41 -9.72; Si -4.86 -1.39 -9.68; Al -0.11 2.65 10.71; Al -0.07 -2.72 10.73; Ti -7.21 -4.13 -7.57; N -0.13 4.58 10.30; Al 6.22 4.60 8.26; N 4.65 1.87 10.15; Al 3.04 2.74 10.72; Ti -4.82 -4.13 -9.59; Al 3.05 -2.76 10.83; N 3.04 4.60 10.20; Al -3.23 -2.75 10.87; Al 4.66 0.07 10.81; Si 1.16 0.76 -11.94; Ti -1.30 2.14 -11.81; Ti 1.16 -2.07 -11.86; Si -1.32 -0.63 -12.22; Si 3.49 -0.80 -11.83; Ti 3.45 2.11 -11.80; Si -1.33 -3.52 -11.94; Ti -3.68 -2.06 -11.80; Si -3.85 0.74 -11.93; Al 6.26 2.75 10.68; N 6.21 4.59 10.17; Si 1.28 -4.71 -11.82; Si -3.73 -4.73 -11.80; Si -5.96 -3.45 -11.69"}, "run_times": ["relaxations with the learned potential PET-MAD, which propose the guest's sites, 4 runs (96 to 153 atoms): 152 to 375 s each on 16 vCPUs (AMD EPYC, Intel Xeon).", "r²SCAN relaxation, 18 runs (96 to 154 atoms): 71 to 472 s each on 8 vCPUs (AMD EPYC, Intel Xeon).", "r²SCAN single point, with a search for lower electronic states, in the DFT code, 3 runs (96 to 97 atoms): 318 to 721 s each on 8 vCPUs (AMD EPYC).", "PBEsol stresses of the perfect crystal, for its lattice, in the DFT code (6 atoms): 76 s on 16 vCPUs (AMD EPYC).", "PBEsol single point, with a search for lower electronic states, in the DFT code, 2 runs (96 to 97 atoms): 182 to 259 s each on 8 vCPUs (AMD EPYC).", "RPBE stresses of the perfect crystal, for its lattice, in the DFT code (6 atoms): 59 s on 16 vCPUs (AMD EPYC).", "RPBE single point, with a search for lower electronic states, in the DFT code, 2 runs (96 to 97 atoms): 148 to 255 s each on 8 vCPUs (AMD EPYC).", "r²SCAN single point, with a search for lower electronic states, in the DFT code, 6 runs (153 to 154 atoms): 48 to 190 s each on one H100.", "r²SCAN single point, with a search for lower electronic states, in the DFT code, 6 runs (154 atoms): 506 to 1,133 s each on 16 vCPUs (AMD EPYC, AMD EPYC 9755, Intel Xeon).", "PBEsol single point, with a search for lower electronic states, in the DFT code (154 atoms): 255 s on 16 vCPUs (AMD EPYC).", "PBEsol single point, with a search for lower electronic states, in the DFT code, 6 runs (153 to 154 atoms): 33 to 106 s each on one H100.", "RPBE single point, with a search for lower electronic states, in the DFT code (154 atoms): 513 s on 16 vCPUs (Intel Xeon).", "RPBE single point, with a search for lower electronic states, in the DFT code, 6 runs (153 to 154 atoms): 29 to 73 s each on one H100.", "r²SCAN relaxation, 31 runs (153 to 154 atoms): 30 to 77 s each on one H100.", "r²SCAN relaxation, 9 runs (153 to 154 atoms): 1,109 to 4,282 s each on 16 vCPUs (Intel Xeon)."]}